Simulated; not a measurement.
{"formula": "ZnS", "space_group": "F-43m", "property": "sound speeds, the Debye temperature, and rough estimates of the thermal conductivity", "method": {"name": "Christoffel's equation for sound, starting from the crystal as relaxed in vdW-DF-cx", "program": "VASP 6.6.1", "run_in": "vdW-DF-cx", "by_quantity": ["Debye temperature, longitudinal speed of sound, transverse speed of sound: vdW-DF-cx, from the elastic constants"], "in_general": "The elastic constants, from strained cells in the ground state's own method, give the speeds and the Debye temperature. Cahill's model gives the conductivity of a glass, and Slack's formula a rough one for the crystal, with no scattering calculated and the anharmonicity guessed from Poisson's ratio. In our test on 51 measured crystals, with r²SCAN's elastic constants, Slack's was typically off by a factor of 2.6, either way. The ground state's own program gives the stresses. Our own scripts fit the elastic constants to them, and apply the published formulas."}, "values": {"longitudinal_sound_speed_of_a_polycrystal_in_km/s": 5.4, "shear_sound_speed_of_a_polycrystal_in_km/s": 2.82, "Debye_mean_of_the_sound_speeds_in_km/s": 3.12, "highest_sound_speed_in_any_direction_in_km/s": 5.8, "lowest_sound_speed_in_any_direction_in_km/s": 2.18, "acoustic_impedance_of_a_polycrystal_in_MRayl": 22.5, "Debye_temperature_from_the_elastic_constants_in_K": 346, "least_lattice_thermal_conductivity_at_300_K_by_Cahill's_model_in_W/(m_K)": 0.77, "lattice_thermal_conductivity_at_300_K_by_Slack's_formula_in_W/(m_K)": 10.3}, "structure": {"cell": {"a": 5.373}, "sites": [["Zn", "4a", 0, 0, 0], ["S", "4c", 0.25, 0.25, 0.25]], "relaxed_in": "vdW-DF-cx", "starting_structure": "a measured one from the Crystallography Open Database"}, "notes_on_the_results": {"notes": ["Sound, from the elastic constants by VASP's vdW-DF-cx: in a polycrystal 5.40 km/s lengthwise and 2.82 in shear, from a bulk modulus of 77.3 GPa, a shear modulus of 33.3 GPa and a density of 4.17 g/cm³. Its acoustic impedance is 22.5 MRayl.", "The three waves' speeds in km/s are 4.98, 3.36 and 3.36 along a. Over all directions they range from 2.18 to 5.80.", "Debye temperature: 346 K, from a mean speed of 3.12 km/s, which is over the single crystal's directions and weights the slowest waves most.", "Cahill's model gives 0.77 W/(m K) at 300 K for the conductivity that its lattice would have as a glass, which is roughly the least that it could have.", "Slack's formula gives 10 W/(m K) at 300 K, for 2 atoms in the primitive cell and a Grüneisen parameter of 1.85, which is only guessed from Poisson's ratio, 0.31. No scattering of phonons was calculated."]}, "run_times": {"this_calculation": ["The learned potential PET-OMat, finite-difference Hessian to precondition DFT's relaxation, 2 runs (2 atoms): 11 s each on 4 vCPUs (AMD EPYC).", "VASP, vdW-DF-cx relaxation in a fixed cell for the elastic constants, 2 runs (2 atoms, 8×8×8 k-mesh, 2 steps): 22 to 75 s each on 16 vCPUs.", "Together these used 27 vCPU-minutes."]}}